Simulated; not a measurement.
{"formula": "La10Sn3Te3", "space_group": "P-62m", "property": "plasma frequency and Fermi velocity", "method": {"name": "r²SCAN", "program": "The DFT code and BoltzTraP2 26.3.1", "known_error": "In our tests on 28 metals, its plasma frequencies missed the measured ones by 13% in the median and were mostly too high, most of all in the magnets Fe and FeSn, at 1.7 and 2.6 times the measured."}, "notes": ["BoltzTraP2 interpolated the bands from 560 irreducible k-points. The sums over the Fermi surface are at 300 K, without spin–orbit coupling. The plasma frequency is Drude's, unscreened. All electrons are taken to have one mean free path λ, which isn't calculated. Correlations that make electrons heavier are left out.", "These are the figures of the magnetic order that is given, and can change much with that order."], "caution": "The crystal's structure or ground state is in some doubt; see the notes after the results.", "structure": {"cell": {"a": 9.608, "c": 6.684}, "sites": [["La", "3f", 0.2539, 0, 0], ["La", "3g", 0.7466, 0, 0.5], ["La", "4h", "1/3", "2/3", 0.2502], ["Sn", "3f", 0.6159, 0, 0], ["Te", "3g", 0.3827, 0, 0.5]], "relaxed_in": "r²SCAN", "starting_structure": "a calculated one from the Alexandria database"}, "values": {"plasma_frequency_eV": 2.04, "rms_fermi_velocity_1e5_m_per_s": 3.02, "resistivity_times_mean_free_path_1e-16_ohm_m2": 41.4, "lowest_plasma_frequency_eV": 1.63, "highest_plasma_frequency_eV": 2.68, "resistivity_times_mean_free_path_along_best_axis_1e-16_ohm_m2": 28.6, "resistivity_times_mean_free_path_along_worst_axis_1e-16_ohm_m2": 53.3, "spin_polarisation_of_current_percent": 53}, "ground_state": {"method": "r²SCAN", "program": "dft", "energy_above_hull_meV_per_atom": 23, "magnetic_order": "ferromagnetic"}, "notes_on_the_results": {"notes": ["The plasma frequency is 1.63 eV in the ab plane and 2.68 along c, with a root mean square of 2.04.", "The resistivity times λ is 53.3 × 10⁻¹⁶ Ω m² in the ab plane and 28.6 along c, with a harmonic mean of 41.4.", "The mean plasma frequency is 1.79 eV for the majority spin and 0.99 eV for the minority spin, which add in squares. In these sums the two spins have 0.31 and 0.28 states per eV and atom, with root-mean-square velocities of 3.64 and 2.12 × 10⁵ m/s. With one relaxation time, the current's spin polarisation is 53%, in favour of the majority spin.", "The remaining notes are on the crystal's structure and ground state.", "DFT often gives a metal weak moments that the real one lacks, so this one's may not be real."]}, "run_times": {"this_property": ["r²SCAN single point with band energies, 9 runs (16 atoms, 288 k-points, spin-polarised): from 1.8 min (bands at 20 k-points) to 6.2 min (bands at 320 k-points) on 16 vCPUs (AMD EPYC), summing to 36 min.", "BoltzTraP2, band interpolation and Boltzmann transport, 5 runs (16 atoms): from 4 s (19 bands, 20 irreducible k-points) to 9 s (20 bands, 560 irreducible k-points) on 4 vCPUs (Intel Xeon), summing to 28 s.", "Together these used 9.5 vCPU-hours."]}}